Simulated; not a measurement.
{"formula": "Ag5CuF8", "space_group": "I-4", "property": "band gap and magnetic moments under pressure", "method": {"name": "r²SCAN, from cells of slightly less and more volume with the shape and atoms relaxed, at 0 K", "program": "dft", "known_error": "In our tests of r²SCAN on nine mostly stiff crystals without moments, the gap's dE/d ln V was on average 1.0 eV from the measured one and its dE/dP 7 meV per GPa, though a soft crystal's error per GPa can be many times that, and those tests say nothing of a magnet's slopes."}, "notes": ["The remaining notes are on the crystal's structure and ground state.", "r²SCAN can choose the wrong magnetic order, or give one to a crystal that really has none."], "caution": "Some of these results are doubtful; see the notes after them.", "structure": {"cell": {"a": 6.758, "c": 8.011}, "sites": [["Ag", "2a", 0, 0, 0], ["Ag", "8g", 0.0813, 0.2405, 0.6203], ["Cu", "2c", 0, 0.5, 0.25], ["F", "8g", 0.0495, 0.2252, 0.283], ["F", "8g", 0.0668, 0.3061, 0.9489]], "relaxed_in": "r²SCAN", "starting_structure": "a calculated one from the Alexandria database"}, "values": {"gap_slope_with_pressure_meV_per_GPa": 0.2, "gap_slope_with_log_volume_eV": -0.01, "least_direct_gap_slope_with_log_volume_eV": null, "log_moment_slope_with_log_volume": 0.03, "hydrostatic_bulk_modulus_GPa": 62.9}, "ground_state": {"method": "r²SCAN", "program": "dft", "energy_above_hull_meV_per_atom": 23, "band_gap_eV": 0.42, "magnetic_order": "ferromagnetic", "kind_of_order_is_decided_in_this_method": false}, "notes_on_the_results": {"notes": ["With 2% less and more volume (steps of 0.02 in ln V), and the shape and atoms relaxed, in the same magnetic order, the pressure changes by +1.36 and −1.16 GPa, which is a bulk modulus of 62.9 GPa. Each 1% of volume changes a by 0.17% and c by 0.65%.", "The r²SCAN gap changes by −1 meV when squeezed and by −2 meV when stretched, so dE/d ln V is −0.01 eV and dE/dP is 0.2 meV per GPa. The two sides differ, so that slope is rough.", "The least direct gap changes by −13 meV when squeezed and by +5 meV when stretched. Those make no single slope. The squeezed side alone gives a dE/d ln V of 0.66 eV and the stretched side 0.24, and neither counts as a result.", "The integral of the spin density's size, which is 0.16 μB per atom, changes by −0.07% when squeezed and by +0.06% when stretched, so d ln m/d ln V is 0.03. The net moment doesn't change.", "A slope of under 1 eV in the volume is within the method's error, so even its sign is unsure.", "The remaining notes are on the crystal's structure and ground state.", "The magnetic order is undecided, since the lowest states are too close to rank with confidence.", "The gap depends on the order: in r²SCAN and on the same k-points, another state, with opposed spins and no net moment, has a gap that is 0.12 eV wider.", "Without a U, the gap in r²SCAN of a compound with moments on an open d shell can be several times too narrow."]}, "run_times": {"this_property": ["r²SCAN relaxation in a fixed cell, 5 runs (14 atoms, 192 k-points, spin-polarised): from 21 s (2 steps) to 32 s (4 steps) on 16 vCPUs (AMD EPYC), summing to 2.0 min.", "r²SCAN single point with band energies, 3 runs (14 atoms, 192 k-points, bands at 35 k-points, spin-polarised): 15 to 18 s each on 16 vCPUs (AMD EPYC), summing to 50 s.", "Together these used 45 vCPU-minutes."]}}